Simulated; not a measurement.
{"material": "PdIn on β-Ga₂O₃(001)", "family": "contacts to zinc oxide and gallium oxide", "design": {"semiconductor": "beta-Ga2O3", "face": "(001)", "contact": "PdIn"}, "name": "PdIn on β-Ga₂O₃(001)", "semiconductor": "beta-Ga2O3", "semiconductor_face": "(001)", "contact": "PdIn", "contact_structure": "CsCl type", "contact_space_group": "Pm-3m", "spin": "none, so any magnetic order is left out", "terminating_element": null, "segregated_element": null, "method": "Periodic cells of alternating semiconductor and contact, each with two interfaces and its own orientation of the contact, which takes the strain. The learned potential PET-MAD chose each cell's endings and arrangement. The DFT code then relaxed all but the semiconductor's middle in r²SCAN (PAW, 480 eV). A barrier joins r²SCAN's Fermi level to the bulk's HSE06 band edges through the electrostatic potential in that middle. It and the interface energy are means of the cell's two interfaces. The interface energy is against the bulk semiconductor and the strained contact, whose strain energy is the learned potential's, at the chemical potentials given, which are in the middle of any range that is left free, and against the pure element for any added atoms. That with no reservoir has each cell at the potentials that favour it least, of those that the two crystals allow. A relaxation has settled once its forces are under 0.12 eV/Å and the next step promises under 0.03 eV, or once they are under 0.35 eV/Å and two steps have gained under 0.03 eV.", "check_against_measurements": {"summary": "This method failed its comparison with measurements on such contacts. Against published electron barriers of 28 contacts on ZnO and β-Ga₂O₃, it was 0.57 eV off (root mean square), and 0.28 eV too low on average. The difference between two contacts was 0.75 eV off, which is worse than the 0.25 eV of predicting none, as it makes barriers vary with the metal far more than measured ones do. Compounds and interface energies are unchecked. That comparison came before the search was made to favour stoichiometric faces, and a rerun of most of its cases was still worse than predicting none. The calculated gaps of ZnO and β-Ga₂O₃ are only 2.50 and 4.19 eV, against a measured 3.35 (as quoted in Allen's thesis, University of Canterbury, 2008) and 4.88 (as quoted by Mock et al., Physical Review B 96, 245205, 2017), so hole barriers are probably too low. So these values are this method's, and aren't known to be a real contact's.", "properties": {}}, "notes": ["with one cell, the barrier is that of the arrangement found, and another search could give a different one", "every interface is clean and at 0 K; the search lets the outer 3 to 4 Å of each crystal mix, which for a reactive metal can take up most or all of the contact, as that may be only 11 Å thick", "the search is short and can miss the lowest arrangement, and the barriers have no image lowering or band bending", "the k-mesh is shifted to leave out the zone's centre, so states at a band's very edge aren't sampled; a negative barrier means that the Fermi level lies in the band, and its size is rough", "in choosing the cells, any more or less O than a stoichiometric face has was priced at whichever end of the semiconductor's range of chemical potentials favours it least"], "caution": "Some of these results are doubtful; see the notes after them.", "electron_barrier_eV": 0.9, "hole_barrier_eV": 3.29, "hse06_band_gap_eV": 4.19, "interface_energy_J_per_m2": 1.35, "interface_energy_with_no_reservoir_J_per_m2": 1.51, "values_are": "means over the cells", "cells_without_a_result": 0, "barrier_standard_error_eV": 0.27, "barrier_standard_error_is": "from the 0.27 eV by which such a contact's cells usually scatter", "chemical_potentials_against_the_elements_eV": {"Ga": -2.61, "O": -1.74, "Pd": -0.57, "In": -0.57}, "cells": [{"contact_face": "(110)", "contact_strains_percent": [-1.4, -6.2], "area_angstrom2": 55.9, "formula": "Ga48In24O72Pd22", "electron_barrier_eV": 0.9, "hole_barrier_eV": 3.29, "interface_energy_J_per_m2": 1.35, "k_mesh": [4, 4, 1], "largest_force_eV_per_angstrom": 0.094, "relaxation_settled": true, "thickest_mixed_layer_angstrom": 0.0, "contact_atoms": 46, "contact_atoms_over_3.6_angstrom_from_the_semiconductors": 32, "structure_from_the_learned_potential": {"lattice_angstrom": [[4.557, 6.128, 0.0], [-4.557, 6.128, 0.0], [3.796, -0.239, 37.2]], "species": ["In", "In", "In", "In", "Pd", "Pd", "Pd", "Pd", "Pd", "Pd", "In", "In", "In", "In", "Pd", "O", "O", "O", "Ga", "Ga", "Ga", "O", "O", "Ga", "O", "Ga", "Ga", "O", "O", "O", "O", "O", "O", "Ga", "Ga", "Ga", "O", "O", "O", "Ga", "Ga", "Ga", "O", "O", "O", "O", "O", "O", "Ga", "Ga", "Ga", "O", "O", "O", "Ga", "Ga", "Ga", "O", "O", "O", "O", "O", "O", "Ga", "Ga", "Ga", "O", "O", "O", "Ga", "Ga", "Ga", "O", "O", "O", "O", "O", "O", "Ga", "Ga", "Ga", "O", "O", "O", "Ga", "Ga", "Ga", "O", "O", "O", "O", "O", "O", "Ga", "Ga", "Ga", "O", "O", "O", "Ga", "Ga", "Ga", "O", "O", "O", "O", "O", "O", "Ga", "Ga", "Ga", "O", "O", "O", "Ga", "Ga", "Ga", "O", "O", "O", "O", "O", "O", "Ga", "Ga", "O", "Ga", "O", "O", "Ga", "Ga", "Ga", "O", "O", "O", "Pd", "In", "In", "In", "In", "Pd", "Pd", "Pd", "Pd", "Pd", "Pd", "In", "In", "In", "In", "Pd", "Pd", "Pd", "Pd", "In", "In", "In", "In", "Pd", "Pd", "Pd", "Pd", "In", "In", "In", "In"], "cartesian_positions_angstrom": [[-3.034, 7.924, -15.143], [1.519, 4.907, -15.089], [-3.033, 4.871, -15.003], [1.521, 7.93, -14.884], [-0.777, 3.341, -14.799], [-0.732, 9.466, -14.792], [3.777, 6.395, -14.661], [-0.736, 6.397, -14.674], [1.518, 3.308, -12.833], [-3.04, 6.47, -12.771], [-0.841, 1.797, -12.369], [-0.583, 4.916, -12.389], [3.62, 4.913, -12.381], [-0.678, 7.923, -12.373], [1.523, 9.686, -12.325], [3.096, 6.362, -10.795], [-0.06, 6.363, -10.797], [-3.039, 6.343, -10.613], [1.52, 3.37, -10.344], [-1.643, 3.4, -10.1], [0.124, 9.527, -10.098], [-1.456, 8.528, -9.947], [-0.063, 2.4, -9.95], [1.518, 6.529, -9.577], [1.518, 8.42, -9.581], [0.029, 0.494, -9.461], [-1.551, 6.622, -9.461], [1.518, 4.686, -8.967], [0.014, 10.84, -8.805], [-1.536, 4.711, -8.806], [-0.019, 6.722, -8.125], [3.056, 6.722, -8.124], [-3.039, 6.777, -8.066], [-0.014, 4.847, -7.427], [3.05, 4.848, -7.427], [-3.039, 4.87, -7.361], [-1.505, 9.068, -7.157], [-0.015, 2.94, -7.157], [1.519, 9.088, -7.028], [3.032, 8.066, -6.804], [0.006, 8.066, -6.805], [-3.039, 8.124, -6.781], [-1.51, 5.231, -6.254], [-0.01, 11.359, -6.254], [1.518, 5.174, -6.296], [3.041, 7.598, -5.035], [-0.004, 7.598, -5.035], [-3.038, 7.626, -5.03], [-1.519, 4.751, -4.484], [0.0, 10.878, -4.484], [1.519, 4.751, -4.484], [-1.519, 9.885, -4.196], [0.0, 3.757, -4.196], [1.519, 9.885, -4.196], [-1.519, 7.976, -3.866], [0.0, 1.848, -3.866], [1.519, 7.976, -3.866], [-1.519, 6.085, -3.178], [0.0, 12.213, -3.178], [1.519, 6.085, -3.178], [3.038, 8.141, -2.462], [0.0, 8.141, -2.462], [-3.038, 8.141, -2.462], [3.038, 6.251, -1.775], [0.0, 6.251, -1.775], [-3.038, 6.251, -1.775], [3.038, 4.341, -1.445], [0.0, 4.341, -1.445], [-3.038, 4.341, -1.445], [-1.519, 3.348, -1.156], [0.0, 9.476, -1.156], [1.519, 3.348, -1.156], [-1.519, 6.604, -0.616], [0.0, 0.476, -0.616], [1.519, 6.604, -0.616], [-1.519, 2.88, 0.616], [0.0, 9.008, 0.616], [1.519, 2.88, 0.616], [-1.519, 6.136, 1.156], [0.0, 0.008, 1.156], [1.519, 6.136, 1.156], [3.038, 5.143, 1.445], [0.0, 5.143, 1.445], [-3.038, 5.143, 1.445], [-1.519, 9.361, 1.775], [0.0, 3.233, 1.775], [1.519, 9.361, 1.775], [-1.519, 7.471, 2.462], [0.0, 1.343, 2.462], [1.519, 7.471, 2.462], [-1.519, 3.399, 3.178], [0.0, 9.527, 3.178], [1.519, 3.399, 3.178], [3.038, 7.636, 3.866], [0.0, 7.636, 3.866], [-3.038, 7.636, 3.866], [3.038, 5.727, 4.196], [0.0, 5.727, 4.196], [-3.038, 5.727, 4.196], [-1.519, 4.734, 4.484], [0.0, 10.861, 4.484], [1.519, 4.734, 4.484], [-1.519, 7.987, 5.03], [0.004, 1.887, 5.036], [1.516, 8.015, 5.036], [-1.519, 4.312, 6.297], [0.01, 10.382, 6.254], [1.509, 4.255, 6.255], [-1.517, 7.489, 6.78], [1.528, 7.547, 6.805], [-0.005, 1.419, 6.805], [3.04, 6.524, 7.024], [-3.051, 6.544, 7.154], [0.016, 6.545, 7.157], [3.038, 4.614, 7.362], [0.013, 4.637, 7.426], [-3.051, 4.638, 7.426], [-1.518, 8.836, 8.066], [0.018, 2.763, 8.124], [1.501, 8.892, 8.123], [1.532, 4.773, 8.806], [-0.016, 10.902, 8.806], [-1.519, 4.799, 8.969], [1.549, 2.862, 9.461], [-0.031, 8.992, 9.46], [3.039, 7.188, 9.576], [-1.52, 2.953, 9.575], [-3.099, 7.084, 9.942], [0.064, 7.086, 9.951], [1.643, 6.085, 10.096], [4.435, 6.086, 10.099], [-1.519, 6.118, 10.339], [-1.519, 9.271, 10.612], [1.462, 9.25, 10.794], [0.057, 3.119, 10.798], [3.037, 5.926, 12.318], [0.937, 10.703, 12.379], [0.582, 4.572, 12.383], [0.84, 7.692, 12.364], [0.67, 1.566, 12.373], [-1.523, 9.145, 12.77], [-1.52, 6.179, 12.826], [0.781, 9.227, 14.659], [0.739, 3.099, 14.676], [-3.82, 6.156, 14.794], [0.785, 6.154, 14.787], [3.039, 7.693, 14.891], [3.037, 4.622, 14.996], [-1.516, 4.587, 15.09], [-1.521, 7.694, 15.137], [-1.519, 3.103, 17.569], [-1.515, 6.154, 17.613], [-1.521, 9.215, 17.535], [3.035, 6.162, 17.462], [0.743, 1.573, 17.276], [0.76, 4.615, 17.283], [0.774, 7.687, 17.238], [0.758, 10.758, 17.243], [0.753, 9.223, 19.586], [-3.799, 6.148, 19.634], [0.76, 3.089, 19.742], [0.759, 6.164, 19.658], [3.052, 7.678, 19.923], [-1.521, 4.621, 19.956], [-1.538, 7.692, 19.956], [3.035, 4.636, 19.912]]}, "structure_relaxed_in_r2scan": {"lattice_angstrom": [[4.557, 6.128, 0.0], [-4.557, 6.128, 0.0], [3.666, -0.234, 37.165]], "species": ["In", "In", "In", "In", "Pd", "Pd", "Pd", "Pd", "Pd", "Pd", "In", "In", "In", "In", "Pd", "O", "O", "O", "Ga", "Ga", "Ga", "O", "O", "Ga", "O", "Ga", "Ga", "O", "O", "O", "O", "O", "O", "Ga", "Ga", "Ga", "O", "O", "O", "Ga", "Ga", "Ga", "O", "O", "O", "O", "O", "O", "Ga", "Ga", "Ga", "O", "O", "O", "Ga", "Ga", "Ga", "O", "O", "O", "O", "O", "O", "Ga", "Ga", "Ga", "O", "O", "O", "Ga", "Ga", "Ga", "O", "O", "O", "O", "O", "O", "Ga", "Ga", "Ga", "O", "O", "O", "Ga", "Ga", "Ga", "O", "O", "O", "O", "O", "O", "Ga", "Ga", "Ga", "O", "O", "O", "Ga", "Ga", "Ga", "O", "O", "O", "O", "O", "O", "Ga", "Ga", "Ga", "O", "O", "O", "Ga", "Ga", "Ga", "O", "O", "O", "O", "O", "O", "Ga", "Ga", "O", "Ga", "O", "O", "Ga", "Ga", "Ga", "O", "O", "O", "Pd", "In", "In", "In", "In", "Pd", "Pd", "Pd", "Pd", "Pd", "Pd", "In", "In", "In", "In", "Pd", "Pd", "Pd", "Pd", "In", "In", "In", "In", "Pd", "Pd", "Pd", "Pd", "In", "In", "In", "In"], "cartesian_positions_angstrom": [[-2.992, 7.947, -15.075], [1.555, 4.951, -15.096], [-2.996, 4.855, -14.932], [1.565, 7.922, -14.801], [-0.722, 3.358, -14.995], [-0.7, 9.449, -14.773], [3.844, 6.4, -14.736], [-0.737, 6.409, -14.718], [1.511, 3.38, -12.858], [-3.026, 6.481, -12.752], [-0.815, 1.832, -12.413], [-0.615, 4.918, -12.406], [3.648, 4.942, -12.385], [-0.716, 7.938, -12.364], [1.507, 9.664, -12.342], [3.093, 6.369, -10.784], [-0.073, 6.369, -10.795], [-3.047, 6.365, -10.586], [1.503, 3.381, -10.354], [-1.657, 3.385, -10.112], [0.119, 9.534, -10.105], [-1.472, 8.537, -9.957], [-0.063, 2.411, -9.924], [1.512, 6.528, -9.595], [1.504, 8.414, -9.577], [0.017, 0.504, -9.456], [-1.555, 6.624, -9.456], [1.511, 4.693, -8.943], [0.01, 10.842, -8.79], [-1.544, 4.707, -8.802], [-0.032, 6.729, -8.115], [3.055, 6.731, -8.109], [-3.042, 6.782, -8.048], [-0.014, 4.857, -7.438], [3.045, 4.862, -7.432], [-3.042, 4.881, -7.369], [-1.509, 9.08, -7.139], [-0.016, 2.953, -7.128], [1.515, 9.097, -7.014], [3.028, 8.077, -6.806], [0.003, 8.075, -6.809], [-3.041, 8.133, -6.779], [-1.512, 5.226, -6.249], [-0.013, 11.357, -6.246], [1.515, 5.178, -6.287], [3.041, 7.615, -5.028], [-0.004, 7.616, -5.03], [-3.038, 7.64, -5.021], [-1.519, 4.751, -4.484], [0.0, 10.878, -4.484], [1.519, 4.751, -4.484], [-1.519, 9.885, -4.196], [0.0, 3.757, -4.196], [1.519, 9.885, -4.196], [-1.519, 7.976, -3.866], [0.0, 1.848, -3.866], [1.519, 7.976, -3.866], [-1.519, 6.085, -3.178], [0.0, 12.213, -3.178], [1.519, 6.085, -3.178], [3.038, 8.141, -2.462], [0.0, 8.141, -2.462], [-3.038, 8.141, -2.462], [3.038, 6.251, -1.775], [0.0, 6.251, -1.775], [-3.038, 6.251, -1.775], [3.038, 4.341, -1.445], [0.0, 4.341, -1.445], [-3.038, 4.341, -1.445], [-1.519, 3.348, -1.156], [0.0, 9.476, -1.156], [1.519, 3.348, -1.156], [-1.519, 6.604, -0.616], [0.0, 0.476, -0.616], [1.519, 6.604, -0.616], [-1.519, 2.88, 0.616], [0.0, 9.008, 0.616], [1.519, 2.88, 0.616], [-1.519, 6.136, 1.156], [0.0, 0.008, 1.156], [1.519, 6.136, 1.156], [3.038, 5.143, 1.445], [0.0, 5.143, 1.445], [-3.038, 5.143, 1.445], [-1.519, 9.361, 1.775], [0.0, 3.233, 1.775], [1.519, 9.361, 1.775], [-1.519, 7.471, 2.462], [0.0, 1.343, 2.462], [1.519, 7.471, 2.462], [-1.519, 3.399, 3.178], [0.0, 9.527, 3.178], [1.519, 3.399, 3.178], [3.038, 7.636, 3.866], [0.0, 7.636, 3.866], [-3.038, 7.636, 3.866], [3.038, 5.727, 4.196], [0.0, 5.727, 4.196], [-3.038, 5.727, 4.196], [-1.519, 4.734, 4.484], [0.0, 10.861, 4.484], [1.519, 4.734, 4.484], [-1.519, 7.972, 5.021], [0.004, 1.868, 5.03], [1.517, 7.997, 5.028], [-1.514, 4.307, 6.288], [0.013, 10.383, 6.246], [1.512, 4.258, 6.249], [-1.516, 7.479, 6.78], [1.529, 7.534, 6.806], [-0.002, 1.409, 6.809], [3.043, 6.515, 7.013], [-3.048, 6.532, 7.138], [0.017, 6.531, 7.128], [3.042, 4.603, 7.369], [0.015, 4.627, 7.439], [-3.044, 4.622, 7.432], [-1.514, 8.83, 8.049], [0.034, 2.755, 8.116], [1.503, 8.881, 8.109], [1.546, 4.776, 8.802], [-0.009, 10.898, 8.791], [-1.508, 4.791, 8.943], [1.558, 2.859, 9.457], [-0.014, 8.98, 9.457], [3.056, 7.198, 9.578], [-1.508, 2.956, 9.596], [-3.082, 7.074, 9.958], [0.065, 7.073, 9.925], [1.659, 6.098, 10.112], [4.441, 6.078, 10.107], [-1.5, 6.102, 10.355], [-1.506, 9.247, 10.587], [1.469, 9.244, 10.785], [0.077, 3.114, 10.796], [3.057, 5.948, 12.343], [0.918, 10.672, 12.388], [0.624, 4.564, 12.404], [0.824, 7.654, 12.411], [0.727, 1.543, 12.367], [-1.519, 9.13, 12.753], [-1.504, 6.102, 12.859], [0.74, 9.214, 14.736], [0.765, 3.074, 14.718], [-3.827, 6.164, 14.794], [0.754, 6.128, 14.977], [3.022, 7.692, 14.797], [3.027, 4.628, 14.932], [-1.523, 4.532, 15.102], [-1.532, 7.664, 15.075], [-1.544, 3.114, 17.571], [-1.518, 6.138, 17.554], [-1.515, 9.205, 17.343], [3.018, 6.174, 17.296], [0.728, 1.58, 17.281], [0.754, 4.607, 17.386], [0.77, 7.679, 17.299], [0.742, 10.769, 17.238], [0.691, 9.238, 19.614], [-3.835, 6.141, 19.614], [0.72, 3.08, 19.858], [0.688, 6.172, 19.819], [3.0, 7.671, 19.892], [-1.571, 4.608, 19.938], [-1.594, 7.7, 19.858], [2.977, 4.648, 19.769]]}}], "notes_on_the_results": {"notes": ["the search could add or remove atoms at the chemical potentials given, as if from a reservoir, and the interface energy includes what that gained; had the two crystals been their only source, with pure elements left over, the same cells would give 1.51 J/m², or less if those elements reacted in turn", "the valence edge is the highest level on the k-mesh, without spin–orbit coupling, so the gap and the hole barrier may be a little over this method's converged values"]}, "run_times": ["structure search with the learned potential PET-MAD (166 atoms): 850 s on 16 vCPUs (AMD EPYC).", "r²SCAN relaxation (166 atoms): 456 s on 16 vCPUs (AMD EPYC).", "r²SCAN single point (166 atoms): 704 s on 16 vCPUs (AMD EPYC)."]}